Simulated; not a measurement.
{"formula": "C9H5N2NiS2", "space_group": "C2/c", "property": "relaxed structure and formation energy", "method": {"name": "r²SCAN+rVV10", "program": "dft", "known_error": "On molecular and organic crystals with hydrogen in our tests, none with a Hubbard U, it put 14 formation energies 0.1 eV per atom below their measured enthalpies, and made volumes 5% too small, on average. Its competing phases and elements may have used any of our builds. Put on one zero, their energies agreed within 0.13 meV per atom in nine of ten, but about one magnetic run in fifty ended in another state."}, "notes": ["The hull is built from a list of measured and predicted phases of these elements, in the same method. Most of those were relaxed by a learned potential and then loosely by DFT, which in a few left the potential's cell as it was.", "In our tests the cohesive energies of 22 transition metals missed by 0.4 eV per atom on average, and a compound carries its elements' errors in proportion.", "The formation energy leaves out zero-point energy, which matters with so much hydrogen.", "The cohesive energy is relative to free atoms, and not to free molecules.", "An organic compound can lie far above the hull and still keep, since its bonds change only over high barriers.", "The groups are judged by their atoms' distances, and leave out bonds to metals.", "A label such as C1 counts that element's sites, in the structure's order.", "The formation energy is relative to ferromagnetic fcc Ni, graphite, N₂ molecules, H₂ molecules and orthorhombic S₈.", "Our list of phases has no other structure of this formula, so none was compared.", "Without a U, the gap in r²SCAN+rVV10 of a compound with moments on an open d shell can be several times too narrow.", "r²SCAN+rVV10 can choose the wrong magnetic order, or give one to a crystal that really has none."], "structure": {"cell": {"a": 17.111, "b": 8.309, "c": 14.303, "beta": 109.23}, "sites": [["Ni", "8f", 0.098, 0.2493, 0.1607], ["C", "8f", 0.0159, 0.0353, 0.8784], ["C", "8f", 0.047, 0.1916, 0.8753], ["C", "8f", 0.0675, 0.0902, 0.4228], ["C", "8f", 0.129, 0.4895, 0.1768], ["C", "8f", 0.1533, 0.0681, 0.4688], ["C", "8f", 0.1632, 0.4158, 0.2712], ["C", "8f", 0.1655, 0.4175, 0.1094], ["C", "8f", 0.2159, 0.2906, 0.2605], ["C", "8f", 0.2189, 0.2943, 0.1609], ["N", "8f", 0.072, 0.32, 0.8705], ["N", "8f", 0.2241, 0.0523, 0.5063], ["H", "8f", 0.0829, 0.4162, 0.6587], ["H", "8f", 0.1475, 0.4437, 0.3364], ["H", "8f", 0.1513, 0.4474, 0.0323], ["H", "8f", 0.2467, 0.2875, 0.8695], ["H", "8f", 0.2483, 0.2067, 0.3179], ["S", "8f", 0.0289, 0.2819, 0.4196], ["S", "8f", 0.0885, 0.0016, 0.6793]], "relaxed_in": "r²SCAN+rVV10", "before_relaxation": {"source": "a measured one from the Crystallography Open Database", "space_group": "C2/c", "cell": {"a": 17.24, "b": 8.481, "c": 14.751, "beta": 109.84}, "sites": [["Ni", "8f", 0.0957, 0.2463, 0.1599], ["C", "8f", 0.0163, 0.0348, 0.8791], ["C", "8f", 0.0466, 0.1906, 0.8767], ["C", "8f", 0.0675, 0.0851, 0.422], ["C", "8f", 0.1272, 0.4813, 0.1747], ["C", "8f", 0.1538, 0.0601, 0.4687], ["C", "8f", 0.159, 0.4126, 0.2656], ["C", "8f", 0.1655, 0.4107, 0.1146], ["C", "8f", 0.2118, 0.2949, 0.2598], ["C", "8f", 0.2167, 0.2961, 0.1661], ["N", "8f", 0.0701, 0.3148, 0.873], ["N", "8f", 0.2226, 0.0412, 0.5054], ["H", "8f", 0.0827, 0.4468, 0.6605], ["H", "8f", 0.1475, 0.4513, 0.3297], ["H", "8f", 0.1541, 0.4476, 0.0517], ["H", "8f", 0.2431, 0.2888, 0.854], ["H", "8f", 0.2488, 0.2057, 0.3185], ["S", "8f", 0.0318, 0.2742, 0.4201], ["S", "8f", 0.0876, 0.0015, 0.6779]]}}, "values": {"formation_energy_eV_per_atom": 0.177, "energy_above_hull_meV_per_atom": 381, "cohesive_energy_eV_per_atom": 5.18, "band_gap_eV": 0.78, "gap_is_direct": true, "least_direct_gap_eV": 0.78, "density_g_per_cm3": 1.83, "volume_Å3_per_atom": 12.63, "magnetic_order": "antiferromagnetic", "kind_of_order_is_decided_in_this_method": true, "net_moment_μB_per_formula_unit": 0.0, "covalent_groups_of_non_metals_per_formula_unit": {"C4N2S2": 1, "C5H5": 1}, "dimensions_of_bonding": 0, "is_polar": false, "nearest_neighbours_Å": {"C–H": 1.08, "C–N": 1.16, "C–C": 1.38, "C–S": 1.72, "Ni–C": 2.06}, "neighbours": {"Ni": "5 C at 2.06 to 2.12 Å and 2 S at 2.11 Å", "C1 and C3": "2 C at 1.38 to 1.41 Å (121 to 122° apart) and 1 S at 1.72 to 1.73 Å", "C2 and C5": "1 N at 1.16 Å and 1 C at 1.41 Å (N–C–C 178 to 179°)", "C4, C6, C7, C8 and C9": "1 H at 1.08 Å, 2 C at 1.41 to 1.44 Å (C–C–C 107 to 109°) and 1 Ni at 2.06 to 2.12 Å", "N1 and N2": "1 C at 1.16 Å", "H1, H2, H3, H4 and H5": "1 C at 1.08 Å", "S1 and S2": "1 C at 1.72 to 1.73 Å and 1 Ni at 2.11 Å (C–S–Ni 102°)"}, "lowest_mixture_of_other_formulas": [{"formula": "C", "share_of_atoms": 0.447}, {"formula": "(NH4)2S", "space_group": "Fm-3m", "share_of_atoms": 0.289, "formation_energy_eV_per_atom": -0.377, "structure_is_from": "OQMD"}, {"formula": "C3H6N6", "space_group": "P2_1/c", "share_of_atoms": 0.132, "formation_energy_eV_per_atom": -0.23}, {"formula": "Ni3S4", "space_group": "Fd-3m", "share_of_atoms": 0.092, "formation_energy_eV_per_atom": -0.506, "structure_is_from": "the Materials Project"}, {"formula": "NiS2", "space_group": "Pa-3", "share_of_atoms": 0.04, "formation_energy_eV_per_atom": -0.46, "structure_is_from": "the Materials Project"}], "energy_above_that_mixture_meV_per_atom": 381}, "measured": ["Measured at 298 K: a = 17.240 Å, b = 8.481 Å, c = 14.751 Å and β = 109.84° (Organometallics, 2005; COD 4061666). The relaxed volume is 5.4% smaller. In the measured cell, the relaxed fractional coordinates put every atom but H within 0.10 Å of its measured place, and every H within 0.28 Å. A measured place of H is often rough, above all where it was found with X-rays, which hardly see H and put it too near the atom that it is bonded to. One C atom's nearest C in the measured crystal lies at 1.36 Å, and in the relaxed one those two lie 1.41 Å apart. One C atom's nearest N in the measured crystal lies at 1.14 Å, and in the relaxed one those two lie 1.16 Å apart. Either the calculation or the measurement may be at fault, since published coordinates are often much less sure than the cell."], "notes_on_the_results": {"notes": ["DFT reaches this structure both by itself and after a learned potential has taken the relaxation's first steps. No distortion of lower symmetry was looked for, except any that an order of spins or orbitals brings, so the crystal may be unstable against one.", "Its volume ends 5% smaller than in the measured structure from which it began. The calculation leaves out thermal and zero-point expansion.", "The strongest bonds, judged by their lengths, form separate NiC₉N₂H₅S₂ groups, and the shortest contact between those is N–H at 2.49 Å. Between atoms other than H it is C–N at 3.10 Å.", "The band gap is direct, at the zone-boundary point k = (0.5, 0.5, 0). The conduction bands are as low at the zone-boundary point k = (0.5, 0.5, −0.5), to within 0.01 eV. Here k is in the reciprocal axes of the conventional cell."]}, "run_times": {"relaxation_and_ground_state": ["The learned potential PET-OMat, first guess at the structure, which DFT may not use (76 atoms): 23 s on 4 vCPUs (AMD EPYC).", "r²SCAN+rVV10 single point, 20 runs: from 9 s (76 atoms, 15 k-points, light settings) to 1.9 min (76 atoms, 72 k-points, spin-polarised) on 16 vCPUs (Intel Xeon), summing to 13 min.", "r²SCAN+rVV10 relaxation, 5 runs (76 atoms, spin-polarised): from 31 s (24 k-points, 2 steps) to 4.7 min (50 k-points, 9 steps) on 16 vCPUs (Intel Xeon), summing to 11 min.", "r²SCAN+rVV10 single point with band energies, 2 runs (76 atoms, 50 k-points, spin-polarised): 1.7 min (bands at 68 k-points) and 3.0 min (bands at 113 k-points) on 16 vCPUs (Intel Xeon).", "Together these used 7.7 vCPU-hours."]}}